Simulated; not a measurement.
{"material": "Rh₂Si on CdTe(110)", "family": "semiconductors under one contact", "design": {"semiconductor": "CdTe", "face": "(110)", "contact": "Rh2Si"}, "name": "Rh₂Si on CdTe(110)", "semiconductor": "CdTe", "semiconductor_face": "(110)", "contact": "Rh2Si", "contact_structure": "Co₂Si type", "contact_space_group": "Pnma", "spin": "none, so any magnetic order is left out", "terminating_element": null, "segregated_element": null, "method": "Periodic cells of alternating semiconductor and contact, each with two interfaces and its own orientation of the contact, which takes the strain. The learned potential PET-MAD chose each cell's endings and arrangement. Our DFT code then relaxed all but the semiconductor's middle in r²SCAN (PAW, 480 eV). A barrier joins r²SCAN's Fermi level to the bulk's HSE06 band edges through the electrostatic potential in that middle, with spin–orbit coupling in the valence edge. It and the interface energy are means of the cell's two interfaces. The interface energy is against the bulk semiconductor and the strained contact, whose strain energy is the learned potential's, at the chemical potentials given, which are in the middle of any range that is left free, and against the pure element for any added atoms. That with no reservoir has each cell at the potentials that favour it least, of those that the two crystals allow. A relaxation has settled once its forces are under 0.12 eV/Å and the next step promises under 0.03 eV, or once they are under 0.35 eV/Å and two steps have gained under 0.03 eV.", "check_against_measurements": {"summary": "The calculated electron barriers were compared with 84 published values, for cleanly laid metals and a few silicides on 16 semiconductors, and their difference between two semiconductors under one contact was 0.42 eV off (root mean square), or 0.38 eV without two partly finished cases. Diamond, SiC, GaN and ZnO were then set aside, as their barriers had been 0.6 to 1.2 eV off in separate checks of changing the contact, and on the other eleven it was 0.30 eV off, against 0.58 eV for predicting none, with barriers that were 0.16 eV too low on average, and nearly 0.4 eV on ZnS, ZnTe and CdTe. The difference between two contacts on one III–V crystal was worse than predicting none, and so was that between two nitrides or other such compounds on Si or Ge. On Ge, counting a later comparison, six of the seven contacts that were calculated under 0.35 eV measure 0.49 to 0.60. The ordered alloys, InAs, GaSb, AlSb, AlP, BP, BAs, BeTe, CdSe, the polar faces of CdS, compound contacts on any of these but Si and Ge, hole barriers, interface energies and the effect of changing the face are unchecked.", "properties": {"electron barrier": {"bar": "missed, with an error in a change of 0.42 eV, against a bar of 0.40 and 1.50 for predicting no change, once two partly finished cases are counted", "least_change_taken_as_resolved": "0.45 eV"}}, "failed": {"a barrier's change between two contacts on one III–V crystal": "an error in a change of 0.22 eV, against a bar of 0.40 and 0.17 for predicting no change", "a barrier's change between two nitrides or other such compounds on Si or Ge": "an error in a change of 0.36 eV, against a bar of 0.40 and 0.26 for predicting no change"}}, "notes": ["every interface is clean and at 0 K; the search lets the outer 3 to 4 Å of each crystal mix, which for a reactive metal can take up most or all of the contact, as that may be only 11 Å thick", "the search is short and can miss the lowest arrangement, and the barriers have no image lowering or band bending", "the k-mesh is shifted to leave out the zone's centre, so states at a band's very edge aren't sampled; a negative barrier means that the Fermi level lies in the band, and its size is rough", "VASP supplied the band edges' small steps from the k-mesh to the true extrema, and the spin–orbit shift"], "caution": "Some of these results are doubtful; see the notes after them.", "electron_barrier_eV": 0.23, "hole_barrier_eV": 1.01, "hse06_band_gap_eV": 1.24, "interface_energy_J_per_m2": 1.1, "interface_energy_with_no_reservoir_J_per_m2": 1.17, "values_are": "means over the cells", "cells_without_a_result": 0, "barrier_standard_error_eV": 0.17, "barrier_standard_error_is": "from the difference between a cell's two interfaces", "chemical_potentials_against_the_elements_eV": {"Cd": -0.57, "Te": -0.57, "Rh": -0.56, "Si": -1.12}, "cells": [{"contact_face": "(001)", "contact_strains_percent": [4.1, 2.4], "area_angstrom2": 91.3, "formula": "Cd40Rh80Si40Te40", "electron_barrier_eV": 0.31, "hole_barrier_eV": 0.93, "interface_energy_J_per_m2": 1.07, "rough_electron_barriers_at_the_semiconductors_upper_and_lower_faces_from_the_field_in_its_middle_eV": [-0.03, 0.65], "k_mesh": [4, 2, 1], "largest_force_eV_per_angstrom": 0.041, "relaxation_settled": true, "thickest_mixed_layer_angstrom": 0.0, "contact_atoms": 120, "contact_atoms_over_3.6_angstrom_from_the_semiconductors": 84, "structure_from_the_learned_potential": {"lattice_angstrom": [[4.639, 6.561, 0.0], [-9.278, 6.561, 0.0], [-0.459, -1.991, 47.844]], "species": ["Rh", "Rh", "Rh", "Rh", "Si", "Si", "Si", "Si", "Rh", "Rh", "Rh", "Rh", "Rh", "Rh", "Si", "Rh", "Si", "Si", "Si", "Rh", "Rh", "Rh", "Rh", "Rh", "Cd", "Cd", "Cd", "Te", "Te", "Cd", "Te", "Cd", "Te", "Te", "Cd", "Cd", "Te", "Te", "Te", "Cd", "Cd", "Te", "Cd", "Te", "Te", "Te", "Cd", "Cd", "Cd", "Te", "Te", "Te", "Cd", "Cd", "Cd", "Te", "Te", "Te", "Cd", "Cd", "Cd", "Te", "Te", "Te", "Cd", "Cd", "Cd", "Te", "Te", "Te", "Cd", "Cd", "Cd", "Te", "Te", "Te", "Cd", "Cd", "Cd", "Te", "Te", "Te", "Cd", "Cd", "Cd", "Cd", "Te", "Cd", "Te", "Cd", "Te", "Cd", "Te", "Cd", "Cd", "Te", "Te", "Cd", "Te", "Te", "Te", "Te", "Cd", "Cd", "Rh", "Rh", "Rh", "Rh", "Rh", "Rh", "Si", "Si", "Si", "Si", "Rh", "Rh", "Rh", "Rh", "Rh", "Rh", "Si", "Si", "Si", "Si", "Rh", "Rh", "Rh", "Rh", "Rh", "Rh", "Rh", "Rh", "Si", "Si", "Si", "Si", "Rh", "Rh", "Rh", "Rh", "Rh", "Rh", "Rh", "Rh", "Si", "Si", "Si", "Si", "Rh", "Rh", "Rh", "Rh", "Rh", "Rh", "Rh", "Rh", "Si", "Si", "Si", "Si", "Rh", "Rh", "Rh", "Rh", "Rh", "Rh", "Rh", "Rh", "Si", "Si", "Si", "Si", "Rh", "Rh", "Rh", "Rh", "Rh", "Rh", "Rh", "Rh", "Si", "Si", "Si", "Si", "Rh", "Rh", "Rh", "Rh", "Rh", "Rh", "Rh", "Rh", "Si", "Si", "Si", "Si", "Rh", "Rh", "Rh", "Rh"], "cartesian_positions_angstrom": [[-5.162, 8.949, -18.098], [-7.532, 5.62, -18.092], [-2.86, 2.386, -18.012], [-0.435, 5.588, -17.849], [-0.394, 3.094, -17.474], [1.872, 6.418, -17.438], [-2.872, 9.748, -17.488], [-5.276, 6.544, -17.406], [-3.327, 5.213, -17.306], [-0.993, 8.399, -17.248], [-7.78, 8.275, -17.225], [-5.508, 11.641, -17.208], [-1.045, 1.089, -16.149], [-5.827, 4.519, -16.141], [-3.913, 3.15, -16.129], [-3.488, 7.697, -16.132], [-6.028, 9.563, -16.035], [-1.528, 6.357, -15.985], [-8.313, 6.264, -15.971], [1.271, 4.256, -15.93], [-1.654, 3.926, -15.623], [0.78, 7.294, -15.485], [-3.88, 10.406, -15.388], [-6.159, 7.292, -15.191], [-1.347, 8.863, -14.38], [-3.806, 5.421, -14.309], [3.183, 5.51, -14.288], [-2.128, 1.989, -13.927], [1.444, 2.39, -13.904], [-0.123, 5.404, -13.749], [-4.152, 8.402, -13.626], [-6.921, 5.144, -13.502], [-4.691, 11.867, -11.816], [-4.628, 4.821, -11.642], [-6.721, 9.91, -11.403], [-2.346, 3.261, -11.158], [0.015, 4.79, -11.097], [-2.366, 8.447, -9.554], [-6.846, 8.132, -9.257], [-9.25, 6.616, -9.264], [-4.424, 6.582, -9.296], [2.251, 8.076, -9.043], [-0.273, 6.743, -9.021], [-4.676, 4.935, -6.982], [-4.601, 11.486, -6.979], [0.006, 4.889, -6.899], [-2.328, 9.738, -7.059], [-6.907, 9.841, -6.97], [-2.355, 3.354, -6.874], [-2.32, 8.201, -4.639], [-6.959, 8.201, -4.639], [-2.32, 1.64, -4.639], [-4.639, 6.561, -4.639], [-9.278, 6.561, -4.639], [0.0, 6.561, -4.639], [-4.639, 4.92, -2.32], [-4.639, 11.481, -2.32], [0.0, 4.92, -2.32], [-2.32, 9.841, -2.32], [-6.959, 9.841, -2.32], [-2.32, 3.28, -2.32], [-2.32, 8.201, 0.0], [-6.959, 8.201, 0.0], [-2.32, 1.64, 0.0], [-4.639, 6.561, 0.0], [-9.278, 6.561, 0.0], [0.0, 6.561, 0.0], [-4.639, 4.92, 2.32], [-4.639, 11.481, 2.32], [0.0, 4.92, 2.32], [-2.32, 9.841, 2.32], [-6.959, 9.841, 2.32], [-2.32, 3.28, 2.32], [-2.32, 8.201, 4.639], [-6.959, 8.201, 4.639], [-2.32, 1.64, 4.639], [-4.639, 6.561, 4.639], [-9.278, 6.561, 4.639], [0.0, 6.561, 4.639], [-4.648, 4.973, 7.018], [-4.639, 11.428, 6.931], [-0.026, 4.916, 6.956], [-2.289, 9.82, 6.972], [-6.98, 9.831, 6.946], [-2.361, 3.335, 6.87], [-0.055, 0.03, 9.141], [2.232, 8.145, 9.126], [-0.102, 6.573, 9.241], [-6.947, 8.099, 9.232], [-4.534, 6.608, 9.335], [-2.304, 8.354, 9.457], [-2.449, 3.31, 11.258], [0.012, 4.694, 11.388], [-6.87, 9.705, 11.494], [-2.393, 10.29, 11.6], [-4.898, 11.707, 11.571], [-4.516, 5.109, 11.79], [-0.209, 5.632, 13.96], [-5.357, 8.923, 13.99], [-2.409, 2.252, 14.088], [-7.365, 6.046, 14.12], [-1.328, 8.739, 14.406], [3.507, 5.447, 14.529], [-3.424, 5.444, 14.543], [-3.326, 10.24, 15.448], [1.42, 6.93, 15.778], [-5.666, 7.045, 15.8], [-1.098, 3.75, 15.807], [-4.066, 3.113, 16.027], [-1.505, 6.679, 16.138], [1.227, 4.515, 16.186], [-5.866, 4.635, 16.263], [-3.465, 7.897, 16.305], [-0.999, 1.244, 16.346], [-6.088, 9.787, 16.371], [-8.426, 6.389, 16.447], [-3.977, 5.723, 17.436], [0.665, 2.52, 17.456], [-1.77, 9.16, 17.507], [3.016, 5.718, 17.564], [-4.334, 10.908, 17.671], [0.156, 7.786, 17.71], [-2.119, 4.444, 17.755], [-6.765, 7.758, 17.811], [0.17, 5.321, 18.081], [-2.164, 1.993, 18.176], [-4.425, 8.446, 18.312], [-6.642, 5.29, 18.34], [-4.31, 3.537, 19.123], [-8.92, 6.85, 19.179], [-2.006, 6.822, 19.1], [-6.628, 10.06, 19.167], [-4.376, 6.043, 19.746], [0.28, 2.757, 19.758], [-2.044, 9.323, 19.806], [2.576, 6.056, 19.788], [-1.64, 4.12, 19.997], [-6.302, 7.408, 20.096], [0.636, 7.401, 19.977], [-3.975, 10.686, 19.98], [-6.045, 4.77, 21.021], [-1.437, 1.51, 20.972], [-3.725, 8.046, 21.005], [0.889, 4.785, 20.957], [-3.363, 2.869, 21.207], [-7.987, 6.11, 21.264], [-1.052, 6.149, 21.201], [-5.639, 9.43, 21.26], [-3.402, 5.36, 21.808], [1.204, 2.1, 21.831], [-1.077, 8.636, 21.834], [3.547, 5.37, 21.816], [-1.059, 3.708, 22.738], [-5.688, 6.986, 22.786], [1.254, 6.989, 22.711], [-3.399, 10.273, 22.753], [-5.632, 4.471, 23.303], [-1.029, 1.227, 23.277], [-3.307, 7.752, 23.289], [1.274, 4.502, 23.269], [-3.709, 3.121, 23.518], [-8.391, 6.431, 23.537], [-1.393, 6.394, 23.516], [-6.088, 9.712, 23.529], [-3.92, 5.724, 24.56], [0.668, 2.477, 24.59], [-1.614, 9.006, 24.563], [2.977, 5.763, 24.562], [-2.007, 4.374, 24.831], [-6.694, 7.686, 24.796], [0.308, 7.654, 24.792], [-4.378, 10.966, 24.785], [-6.607, 5.171, 25.336], [-1.979, 1.893, 25.368], [-4.313, 8.446, 25.312], [0.338, 5.167, 25.369], [-4.266, 3.526, 26.273], [-8.947, 6.798, 26.27], [-1.958, 6.777, 26.273], [-6.608, 10.106, 26.276], [-4.38, 6.032, 26.823], [0.328, 2.726, 26.899], [-2.017, 9.31, 26.831], [2.613, 6.027, 26.871], [-1.609, 4.086, 27.139], [-6.301, 7.403, 27.081], [0.694, 7.38, 27.096], [-3.953, 10.664, 27.062], [-6.039, 4.749, 28.093], [-1.38, 1.484, 28.12], [-3.723, 8.049, 28.034], [0.925, 4.747, 28.128], [-3.321, 2.83, 28.316], [-7.967, 6.114, 28.306], [-0.993, 6.119, 28.326], [-5.645, 9.406, 28.32], [-3.384, 5.388, 28.894], [1.271, 2.046, 29.003], [-1.09, 8.612, 28.908], [3.592, 5.338, 28.951]]}, "structure_relaxed_in_r2scan": {"lattice_angstrom": [[4.639, 6.561, 0.0], [-9.278, 6.561, 0.0], [-0.433, -1.98, 47.87]], "species": ["Rh", "Rh", "Rh", "Rh", "Si", "Si", "Si", "Si", "Rh", "Rh", "Rh", "Rh", "Rh", "Rh", "Si", "Rh", "Si", "Si", "Si", "Rh", "Rh", "Rh", "Rh", "Rh", "Cd", "Cd", "Cd", "Te", "Te", "Cd", "Te", "Cd", "Te", "Te", "Cd", "Cd", "Te", "Te", "Te", "Cd", "Cd", "Te", "Cd", "Te", "Te", "Te", "Cd", "Cd", "Cd", "Te", "Te", "Te", "Cd", "Cd", "Cd", "Te", "Te", "Te", "Cd", "Cd", "Cd", "Te", "Te", "Te", "Cd", "Cd", "Cd", "Te", "Te", "Te", "Cd", "Cd", "Cd", "Te", "Te", "Te", "Cd", "Cd", "Cd", "Te", "Te", "Te", "Cd", "Cd", "Cd", "Cd", "Te", "Cd", "Te", "Cd", "Te", "Cd", "Te", "Cd", "Cd", "Te", "Te", "Cd", "Te", "Te", "Te", "Te", "Cd", "Cd", "Rh", "Rh", "Rh", "Rh", "Rh", "Rh", "Si", "Si", "Si", "Si", "Rh", "Rh", "Rh", "Rh", "Rh", "Rh", "Si", "Si", "Si", "Si", "Rh", "Rh", "Rh", "Rh", "Rh", "Rh", "Rh", "Rh", "Si", "Si", "Si", "Si", "Rh", "Rh", "Rh", "Rh", "Rh", "Rh", "Rh", "Rh", "Si", "Si", "Si", "Si", "Rh", "Rh", "Rh", "Rh", "Rh", "Rh", "Rh", "Rh", "Si", "Si", "Si", "Si", "Rh", "Rh", "Rh", "Rh", "Rh", "Rh", "Rh", "Rh", "Si", "Si", "Si", "Si", "Rh", "Rh", "Rh", "Rh", "Rh", "Rh", "Rh", "Rh", "Si", "Si", "Si", "Si", "Rh", "Rh", "Rh", "Rh", "Rh", "Rh", "Rh", "Rh", "Si", "Si", "Si", "Si", "Rh", "Rh", "Rh", "Rh"], "cartesian_positions_angstrom": [[-5.168, 8.921, -18.137], [-7.508, 5.583, -18.095], [-2.887, 2.366, -18.056], [-0.439, 5.549, -17.861], [-0.388, 3.058, -17.48], [1.864, 6.376, -17.444], [-2.876, 9.721, -17.488], [-5.276, 6.51, -17.411], [-3.318, 5.168, -17.331], [-0.975, 8.361, -17.276], [-7.756, 8.248, -17.237], [-5.505, 11.599, -17.242], [-1.081, 1.074, -16.19], [-5.802, 4.481, -16.142], [-3.902, 3.127, -16.15], [-3.499, 7.679, -16.145], [-5.992, 9.539, -16.062], [-1.547, 6.344, -16.012], [-8.341, 6.256, -16.0], [1.288, 4.214, -15.95], [-1.658, 3.929, -15.623], [0.775, 7.291, -15.496], [-3.856, 10.434, -15.389], [-6.187, 7.29, -15.188], [-1.371, 8.848, -14.415], [-3.838, 5.438, -14.324], [3.175, 5.509, -14.339], [-2.128, 1.988, -13.935], [1.455, 2.398, -13.868], [-0.107, 5.387, -13.772], [-4.202, 8.428, -13.647], [-6.942, 5.178, -13.489], [-4.711, 11.93, -11.792], [-4.628, 4.805, -11.629], [-6.69, 9.938, -11.404], [-2.323, 3.275, -11.138], [0.024, 4.812, -11.103], [-2.377, 8.457, -9.545], [-6.836, 8.154, -9.248], [-9.241, 6.646, -9.247], [-4.421, 6.574, -9.315], [2.247, 8.079, -9.024], [-0.281, 6.758, -9.033], [-4.679, 4.942, -6.978], [-4.597, 11.494, -6.969], [0.003, 4.901, -6.903], [-2.327, 9.74, -7.058], [-6.909, 9.856, -6.968], [-2.359, 3.363, -6.876], [-2.32, 8.201, -4.639], [-6.959, 8.201, -4.639], [-2.32, 1.64, -4.639], [-4.639, 6.561, -4.639], [-9.278, 6.561, -4.639], [0.0, 6.561, -4.639], [-4.639, 4.92, -2.32], [-4.639, 11.481, -2.32], [0.0, 4.92, -2.32], [-2.32, 9.841, -2.32], [-6.959, 9.841, -2.32], [-2.32, 3.28, -2.32], [-2.32, 8.201, 0.0], [-6.959, 8.201, 0.0], [-2.32, 1.64, 0.0], [-4.639, 6.561, 0.0], [-9.278, 6.561, 0.0], [0.0, 6.561, 0.0], [-4.639, 4.92, 2.32], [-4.639, 11.481, 2.32], [0.0, 4.92, 2.32], [-2.32, 9.841, 2.32], [-6.959, 9.841, 2.32], [-2.32, 3.28, 2.32], [-2.32, 8.201, 4.639], [-6.959, 8.201, 4.639], [-2.32, 1.64, 4.639], [-4.639, 6.561, 4.639], [-9.278, 6.561, 4.639], [0.0, 6.561, 4.639], [-4.66, 4.974, 7.009], [-4.647, 11.43, 6.922], [-0.032, 4.925, 6.955], [-2.301, 9.809, 6.99], [-6.99, 9.833, 6.957], [-2.369, 3.338, 6.878], [-0.06, 0.016, 9.154], [2.23, 8.151, 9.118], [-0.115, 6.589, 9.248], [-6.975, 8.114, 9.23], [-4.564, 6.618, 9.333], [-2.326, 8.36, 9.47], [-2.506, 3.319, 11.266], [-0.036, 4.715, 11.385], [-6.965, 9.635, 11.594], [-2.455, 10.325, 11.622], [-4.966, 11.677, 11.549], [-4.563, 5.122, 11.765], [-0.254, 5.601, 13.982], [-5.347, 8.901, 13.941], [-2.388, 2.237, 14.045], [-7.396, 6.077, 14.084], [-1.303, 8.71, 14.383], [3.494, 5.419, 14.544], [-3.449, 5.419, 14.595], [-3.254, 10.266, 15.406], [1.428, 6.918, 15.741], [-5.673, 7.034, 15.749], [-1.104, 3.718, 15.803], [-4.055, 3.09, 16.031], [-1.531, 6.707, 16.155], [1.236, 4.508, 16.222], [-5.84, 4.636, 16.274], [-3.497, 7.94, 16.299], [-1.014, 1.242, 16.342], [-6.058, 9.792, 16.352], [-8.445, 6.392, 16.425], [-4.002, 5.775, 17.452], [0.661, 2.509, 17.456], [-1.795, 9.175, 17.497], [2.996, 5.743, 17.57], [-4.341, 10.917, 17.65], [0.152, 7.779, 17.69], [-2.149, 4.461, 17.729], [-6.747, 7.752, 17.772], [0.153, 5.291, 18.115], [-2.136, 1.991, 18.198], [-4.412, 8.469, 18.34], [-6.656, 5.285, 18.346], [-4.317, 3.544, 19.078], [-8.938, 6.867, 19.167], [-2.02, 6.847, 19.091], [-6.65, 10.065, 19.151], [-4.362, 6.041, 19.759], [0.264, 2.768, 19.75], [-2.046, 9.323, 19.803], [2.573, 6.06, 19.799], [-1.68, 4.15, 19.992], [-6.307, 7.409, 20.076], [0.624, 7.421, 19.97], [-3.985, 10.702, 19.976], [-6.024, 4.762, 21.017], [-1.434, 1.513, 20.984], [-3.72, 8.044, 21.016], [0.892, 4.78, 20.966], [-3.385, 2.881, 21.188], [-7.983, 6.114, 21.248], [-1.051, 6.164, 21.196], [-5.646, 9.438, 21.242], [-3.387, 5.356, 21.838], [1.219, 2.104, 21.84], [-1.076, 8.632, 21.856], [3.553, 5.362, 21.836], [-1.047, 3.7, 22.727], [-5.694, 6.979, 22.741], [1.265, 6.973, 22.702], [-3.384, 10.273, 22.721], [-5.628, 4.47, 23.314], [-1.015, 1.22, 23.287], [-3.304, 7.754, 23.306], [1.299, 4.488, 23.277], [-3.689, 3.104, 23.524], [-8.361, 6.415, 23.537], [-1.371, 6.381, 23.53], [-6.047, 9.685, 23.537], [-3.946, 5.747, 24.55], [0.672, 2.479, 24.584], [-1.631, 9.023, 24.562], [2.976, 5.772, 24.563], [-2.015, 4.381, 24.823], [-6.678, 7.675, 24.787], [0.305, 7.657, 24.785], [-4.364, 10.965, 24.783], [-6.606, 5.169, 25.374], [-1.974, 1.896, 25.383], [-4.298, 8.45, 25.358], [0.346, 5.16, 25.382], [-4.251, 3.515, 26.253], [-8.93, 6.793, 26.258], [-1.944, 6.766, 26.253], [-6.595, 10.097, 26.259], [-4.344, 6.013, 26.842], [0.339, 2.713, 26.911], [-2.0, 9.3, 26.85], [2.648, 6.002, 26.892], [-1.61, 4.086, 27.131], [-6.277, 7.395, 27.077], [0.715, 7.363, 27.084], [-3.948, 10.665, 27.074], [-5.998, 4.726, 28.096], [-1.35, 1.458, 28.124], [-3.682, 8.025, 28.045], [0.968, 4.711, 28.135], [-3.304, 2.813, 28.311], [-7.937, 6.103, 28.313], [-0.965, 6.105, 28.321], [-5.623, 9.392, 28.322], [-3.346, 5.37, 28.921], [1.299, 2.009, 29.02], [-1.044, 8.579, 28.919], [3.641, 5.323, 28.973]]}}, {"contact_face": "(001)", "contact_strains_percent": [-1.8, -3.4], "area_angstrom2": 60.9, "formula": "Cd24Rh60Si30Te26", "electron_barrier_eV": 0.15, "hole_barrier_eV": 1.09, "interface_energy_J_per_m2": 1.13, "k_mesh": [4, 4, 1], "largest_force_eV_per_angstrom": 0.052, "relaxation_settled": true, "thickest_mixed_layer_angstrom": 0.0, "contact_atoms": 90, "contact_atoms_over_3.6_angstrom_from_the_semiconductors": 68, "structure_from_the_learned_potential": {"lattice_angstrom": [[0.0, 6.561, 0.0], [-9.278, 0.0, 0.0], [2.311, -3.26, 47.622]], "species": ["Rh", "Rh", "Rh", "Si", "Si", "Si", "Rh", "Rh", "Rh", "Rh", "Rh", "Rh", "Si", "Si", "Si", "Rh", "Rh", "Rh", "Cd", "Te", "Te", "Cd", "Te", "Te", "Cd", "Te", "Cd", "Te", "Te", "Cd", "Cd", "Te", "Te", "Cd", "Cd", "Te", "Te", "Cd", "Cd", "Te", "Te", "Cd", "Cd", "Te", "Te", "Cd", "Cd", "Te", "Te", "Cd", "Cd", "Te", "Te", "Cd", "Cd", "Cd", "Te", "Te", "Cd", "Cd", "Te", "Cd", "Te", "Te", "Cd", "Te", "Te", "Cd", "Rh", "Rh", "Rh", "Si", "Si", "Si", "Rh", "Rh", "Rh", "Rh", "Rh", "Rh", "Si", "Si", "Si", "Rh", "Rh", "Rh", "Rh", "Rh", "Rh", "Si", "Si", "Si", "Rh", "Rh", "Rh", "Rh", "Rh", "Rh", "Si", "Si", "Si", "Rh", "Rh", "Rh", "Rh", "Rh", "Rh", "Si", "Si", "Si", "Rh", "Rh", "Rh", "Rh", "Rh", "Rh", "Si", "Si", "Si", "Rh", "Rh", "Rh", "Rh", "Rh", "Rh", "Si", "Si", "Si", "Rh", "Rh", "Rh", "Rh", "Rh", "Rh", "Si", "Si", "Si", "Rh", "Rh", "Rh"], "cartesian_positions_angstrom": [[-5.808, 4.111, -16.512], [-2.677, 6.279, -16.496], [-8.888, 1.913, -16.465], [-4.421, 2.166, -16.106], [-1.33, 4.342, -16.09], [-7.521, 6.558, -16.039], [-5.199, 6.567, -15.394], [-2.121, 2.185, -15.392], [-8.331, 4.391, -15.363], [-3.721, 4.344, -14.665], [-6.748, 2.258, -14.58], [-0.591, 0.084, -14.494], [-6.065, 4.466, -14.215], [-2.933, 6.548, -14.208], [-9.058, 2.281, -14.154], [-1.163, 4.066, -13.534], [-4.188, 1.821, -13.529], [-7.279, 6.273, -13.497], [-1.609, 1.479, -12.23], [-3.395, 3.94, -12.134], [-5.253, 0.113, -11.941], [-7.068, 2.497, -11.912], [-8.736, 4.96, -11.763], [-2.199, 1.527, -9.392], [-9.204, 6.385, -9.31], [-7.116, 1.772, -9.13], [-4.72, 0.289, -9.024], [-4.59, 4.906, -6.997], [-0.041, 4.918, -6.934], [-2.274, 3.202, -7.013], [-6.973, 3.404, -6.822], [-2.32, 1.64, -4.639], [-6.959, 1.64, -4.639], [0.0, 0.0, -4.639], [-4.639, 0.0, -4.639], [0.0, 4.92, -2.32], [-4.639, 4.92, -2.32], [-6.959, 3.28, -2.32], [-2.32, 3.28, -2.32], [-6.959, 1.64, 0.0], [-2.32, 1.64, 0.0], [-4.639, 0.0, 0.0], [0.0, 0.0, 0.0], [-4.639, 4.92, 2.32], [0.0, 4.92, 2.32], [-2.32, 3.28, 2.32], [-6.959, 3.28, 2.32], [-2.32, 1.64, 4.639], [-6.959, 1.64, 4.639], [0.0, 0.0, 4.639], [-4.639, 0.0, 4.639], [0.034, 4.876, 6.919], [-4.667, 4.966, 7.014], [-6.906, 3.229, 6.97], [-2.357, 3.355, 6.887], [-0.042, 0.103, 9.085], [-2.354, 1.672, 9.192], [-6.935, 1.617, 9.335], [-4.588, 6.538, 9.392], [-7.052, 3.604, 11.323], [-0.171, 5.073, 11.424], [-2.226, 3.097, 11.595], [-4.512, 4.796, 11.703], [-1.784, 1.694, 14.062], [-0.127, 5.801, 14.212], [-7.584, 3.425, 14.246], [-5.722, 0.677, 14.44], [-3.93, 4.773, 14.533], [-0.329, 3.009, 15.799], [-6.513, 5.124, 15.84], [-3.487, 0.806, 15.837], [-2.106, 5.579, 16.458], [-5.255, 3.29, 16.512], [-8.392, 1.203, 16.519], [-2.915, 3.384, 16.809], [-9.074, 5.555, 16.886], [-6.047, 1.089, 16.97], [-1.38, 1.131, 17.666], [-4.446, 5.488, 17.698], [-7.528, 3.308, 17.698], [-0.569, 3.294, 18.351], [-3.657, 1.083, 18.398], [-6.747, 5.466, 18.414], [-1.935, 5.213, 18.77], [-5.006, 3.02, 18.801], [-8.135, 0.849, 18.816], [-5.553, 0.491, 19.776], [-2.441, 2.672, 19.752], [-8.648, 4.856, 19.76], [-3.821, 4.619, 20.103], [-0.756, 0.248, 20.098], [-6.925, 2.446, 20.103], [-3.049, 0.229, 20.786], [-9.233, 2.417, 20.795], [-6.137, 4.606, 20.789], [-1.494, 4.592, 21.545], [-7.678, 0.215, 21.556], [-4.578, 2.406, 21.554], [-5.376, 0.244, 22.247], [-2.276, 2.424, 22.224], [-8.465, 4.612, 22.229], [-4.006, 4.869, 22.549], [-0.912, 0.491, 22.548], [-7.095, 2.68, 22.55], [-3.47, 0.835, 23.588], [-0.381, 3.021, 23.583], [-6.568, 5.206, 23.589], [-2.102, 5.456, 23.889], [-8.29, 1.084, 23.892], [-5.194, 3.272, 23.893], [-5.984, 1.105, 24.583], [-2.892, 3.291, 24.58], [-9.078, 5.477, 24.582], [-4.438, 5.477, 25.348], [-1.344, 1.104, 25.347], [-7.53, 3.291, 25.35], [-3.652, 1.085, 26.035], [-0.557, 3.273, 26.035], [-6.744, 5.457, 26.039], [-1.929, 5.206, 26.339], [-8.109, 0.834, 26.341], [-5.02, 3.021, 26.346], [-5.553, 0.49, 27.38], [-2.457, 2.679, 27.377], [-8.647, 4.869, 27.379], [-3.828, 4.612, 27.7], [-0.738, 0.246, 27.681], [-6.916, 2.425, 27.704], [-3.041, 0.215, 28.372], [-9.219, 2.406, 28.374], [-6.135, 4.592, 28.382], [-1.498, 4.605, 29.139], [-7.688, 0.228, 29.14], [-4.593, 2.417, 29.13], [-5.395, 0.246, 29.829], [-2.285, 2.444, 29.824], [-8.46, 4.616, 29.823], [-4.01, 4.854, 30.169], [-0.913, 0.49, 30.151], [-7.077, 2.67, 30.174]]}, "structure_relaxed_in_r2scan": {"lattice_angstrom": [[0.0, 6.561, 0.0], [-9.278, 0.0, 0.0], [2.315, -3.265, 47.667]], "species": ["Rh", "Rh", "Rh", "Si", "Si", "Si", "Rh", "Rh", "Rh", "Rh", "Rh", "Rh", "Si", "Si", "Si", "Rh", "Rh", "Rh", "Cd", "Te", "Te", "Cd", "Te", "Te", "Cd", "Te", "Cd", "Te", "Te", "Cd", "Cd", "Te", "Te", "Cd", "Cd", "Te", "Te", "Cd", "Cd", "Te", "Te", "Cd", "Cd", "Te", "Te", "Cd", "Cd", "Te", "Te", "Cd", "Cd", "Te", "Te", "Cd", "Cd", "Cd", "Te", "Te", "Cd", "Cd", "Te", "Cd", "Te", "Te", "Cd", "Te", "Te", "Cd", "Rh", "Rh", "Rh", "Si", "Si", "Si", "Rh", "Rh", "Rh", "Rh", "Rh", "Rh", "Si", "Si", "Si", "Rh", "Rh", "Rh", "Rh", "Rh", "Rh", "Si", "Si", "Si", "Rh", "Rh", "Rh", "Rh", "Rh", "Rh", "Si", "Si", "Si", "Rh", "Rh", "Rh", "Rh", "Rh", "Rh", "Si", "Si", "Si", "Rh", "Rh", "Rh", "Rh", "Rh", "Rh", "Si", "Si", "Si", "Rh", "Rh", "Rh", "Rh", "Rh", "Rh", "Si", "Si", "Si", "Rh", "Rh", "Rh", "Rh", "Rh", "Rh", "Si", "Si", "Si", "Rh", "Rh", "Rh"], "cartesian_positions_angstrom": [[-5.818, 4.126, -16.521], [-2.702, 6.281, -16.513], [-8.897, 1.938, -16.469], [-4.437, 2.179, -16.091], [-1.342, 4.356, -16.083], [-7.533, 6.572, -16.071], [-5.208, 6.563, -15.425], [-2.112, 2.17, -15.386], [-8.319, 4.399, -15.37], [-3.736, 4.335, -14.654], [-6.762, 2.269, -14.595], [-0.582, 0.079, -14.504], [-6.08, 4.481, -14.214], [-2.938, 6.55, -14.224], [-9.057, 2.281, -14.14], [-1.151, 4.077, -13.562], [-4.208, 1.796, -13.528], [-7.284, 6.285, -13.502], [-1.61, 1.47, -12.268], [-3.371, 3.869, -12.137], [-5.23, 0.069, -11.923], [-7.074, 2.451, -11.911], [-8.718, 4.936, -11.768], [-2.176, 1.518, -9.353], [-9.19, 6.371, -9.326], [-7.104, 1.761, -9.097], [-4.7, 0.3, -9.041], [-4.587, 4.911, -6.99], [-0.043, 4.917, -6.914], [-2.28, 3.2, -7.03], [-6.975, 3.412, -6.837], [-2.32, 1.64, -4.639], [-6.959, 1.64, -4.639], [0.0, 0.0, -4.639], [-4.639, 0.0, -4.639], [0.0, 4.92, -2.32], [-4.639, 4.92, -2.32], [-6.959, 3.28, -2.32], [-2.32, 3.28, -2.32], [-6.959, 1.64, 0.0], [-2.32, 1.64, 0.0], [-4.639, 0.0, 0.0], [0.0, 0.0, 0.0], [-4.639, 4.92, 2.32], [0.0, 4.92, 2.32], [-2.32, 3.28, 2.32], [-6.959, 3.28, 2.32], [-2.32, 1.64, 4.639], [-6.959, 1.64, 4.639], [0.0, 0.0, 4.639], [-4.639, 0.0, 4.639], [0.038, 4.873, 6.902], [-4.671, 4.964, 6.991], [-6.909, 3.225, 6.992], [-2.358, 3.358, 6.905], [-0.039, 0.101, 9.081], [-2.347, 1.666, 9.174], [-6.926, 1.609, 9.334], [-4.579, 6.526, 9.392], [-7.033, 3.604, 11.342], [-0.154, 5.064, 11.384], [-2.206, 3.084, 11.603], [-4.486, 4.78, 11.655], [-1.76, 1.669, 14.058], [-0.122, 5.752, 14.202], [-7.56, 3.376, 14.22], [-5.695, 0.608, 14.424], [-3.933, 4.768, 14.558], [-0.334, 3.024, 15.795], [-6.533, 5.101, 15.822], [-3.475, 0.814, 15.851], [-2.104, 5.578, 16.429], [-5.264, 3.29, 16.511], [-8.404, 1.219, 16.502], [-2.909, 3.376, 16.796], [-9.088, 5.567, 16.885], [-6.059, 1.075, 16.942], [-1.365, 1.136, 17.659], [-4.436, 5.469, 17.675], [-7.533, 3.3, 17.713], [-0.579, 3.309, 18.36], [-3.668, 1.095, 18.369], [-6.761, 5.478, 18.379], [-1.943, 5.236, 18.756], [-5.027, 3.02, 18.8], [-8.142, 0.863, 18.807], [-5.544, 0.467, 19.745], [-2.446, 2.667, 19.729], [-8.647, 4.856, 19.745], [-3.831, 4.621, 20.092], [-0.75, 0.241, 20.114], [-6.922, 2.428, 20.122], [-3.052, 0.232, 20.802], [-9.241, 2.425, 20.81], [-6.149, 4.603, 20.811], [-1.505, 4.602, 21.528], [-7.68, 0.229, 21.534], [-4.588, 2.416, 21.532], [-5.374, 0.246, 22.228], [-2.277, 2.422, 22.205], [-8.47, 4.615, 22.214], [-4.004, 4.862, 22.563], [-0.905, 0.483, 22.573], [-7.095, 2.673, 22.58], [-3.474, 0.844, 23.575], [-0.39, 3.031, 23.575], [-6.58, 5.223, 23.58], [-2.099, 5.45, 23.898], [-8.287, 1.08, 23.908], [-5.198, 3.276, 23.904], [-5.972, 1.102, 24.609], [-2.892, 3.284, 24.606], [-9.073, 5.472, 24.616], [-4.434, 5.472, 25.332], [-1.333, 1.102, 25.339], [-7.531, 3.284, 25.342], [-3.648, 1.079, 26.04], [-0.559, 3.276, 26.044], [-6.739, 5.449, 26.051], [-1.941, 5.223, 26.369], [-8.113, 0.843, 26.374], [-5.028, 3.031, 26.374], [-5.544, 0.481, 27.376], [-2.455, 2.671, 27.369], [-8.643, 4.86, 27.386], [-3.83, 4.613, 27.737], [-0.735, 0.245, 27.722], [-6.915, 2.421, 27.746], [-3.04, 0.227, 28.417], [-9.225, 2.414, 28.419], [-6.142, 4.599, 28.422], [-1.509, 4.6, 29.141], [-7.69, 0.229, 29.149], [-4.6, 2.422, 29.141], [-5.388, 0.238, 29.838], [-2.281, 2.425, 29.829], [-8.468, 4.618, 29.859], [-4.007, 4.853, 30.208], [-0.904, 0.463, 30.207], [-7.084, 2.664, 30.224]]}}], "notes_on_the_results": {"notes": ["at electron barriers under 0.12 eV the Fermi level is inside r²SCAN's own conduction band, whose electrons may hold the barrier up", "the search could add or remove atoms at the chemical potentials given, as if from a reservoir, and the interface energy includes what that gained; had the two crystals been their only source, with pure elements left over, the same cells would give 1.17 J/m², or less if those elements reacted in turn", "the calculated gap is 0.2 to 0.4 eV narrower than the measured one"]}, "run_times": ["structure search with the learned potential PET-MAD, 2 runs (140 to 200 atoms): 652 to 967 s each on 16 vCPUs (AMD EPYC).", "r²SCAN relaxation in our DFT code (200 atoms): 592 s on 60 vCPUs (Intel Xeon).", "r²SCAN single point in our DFT code (200 atoms): 1,331 s on 60 vCPUs (Intel Xeon).", "r²SCAN relaxation in our DFT code (140 atoms): 305 s on 16 vCPUs (AMD EPYC).", "r²SCAN single point in our DFT code (140 atoms): 302 s on 16 vCPUs (AMD EPYC)."]}